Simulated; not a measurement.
{"formula": "Co2IrPd", "space_group": "R-3m", "property": "magnetocrystalline anisotropy and orbital moments", "method": {"name": "r²SCAN with spin–orbit coupling, in the projected form, by second variation, summed by tetrahedra", "program": "dft", "known_error": "On 20 ferromagnetic metals in our tests, given their measured structures and orders, it had the measured easy direction for 16 and the anisotropy constant within a factor of two for 10, but another order can reverse its sign. r²SCAN has no unique form for spins that can tilt. On 60 random magnets with small cells, in the DFT code but with smearing, older PAW data and coarser k-meshes, the spin–orbit part in its multicollinear form, which we trust less, differed from the projected form's by a median of 21%, and had the other sign for 6. In the projected form, second variation came within 10% of self-consistent runs for 56 of the 58 of those that had both."}, "notes": ["The anisotropy field is 2K/M, the magnetic hardness is √(K/μ₀M²), and the bound on the energy product is for a coercivity as large as that field.", "With so heavy an element, second variation can be a third off a self-consistent result.", "The anisotropy is for 0 K, and includes the dipolar energy. We haven't tested the orbital moments against measurements.", "The remaining notes are on the crystal's structure and ground state.", "r²SCAN puts the magnetic metals Cr, Fe and Co too low in energy beside many of their compounds, so one that has been made can seem unstable, most of all where that element is among its competing phases.", "r²SCAN can give a metal moments that are too large, or that the real one lacks, and can choose the wrong order."], "structure": {"cell": {"a": 2.658, "c": 25.513}, "sites": [["Co", "6c", 0, 0, 0.2507], ["Ir", "3a", 0, 0, 0], ["Pd", "3b", 0, 0, 0.5]], "relaxed_in": "r²SCAN", "starting_structure": "a calculated one from the Alexandria database"}, "values": {"anisotropy_constant_MJ_per_m3": 1.9, "anisotropy_energy_meV_per_magnetic_atom": 0.31, "easy_axis": "c", "direction_is_clear_of_the_k_point_error": true, "anisotropy_field_T": 4.4, "magnetic_hardness_parameter": 1.42, "bound_on_the_energy_product_kJ_per_m3": 235, "spin_magnetisation_T": 1.09, "orbital_moments_μB": {"spins along c": {"Co": 0.124, "Ir": 0.041, "Pd": 0.022}, "spins along a": {"Co": 0.101, "Ir": 0.098, "Pd": 0.026}}}, "ground_state": {"method": "r²SCAN", "program": "dft", "energy_above_hull_meV_per_atom": 89, "magnetic_order": "ferromagnetic"}, "notes_on_the_results": {"notes": ["Spin–orbit coupling is added to the collinear state by second variation. In r²SCAN the spin moments within atomic spheres are Co 2.16, Ir 0.53, Pd 0.27 μB. The magnetic atoms are taken to be those of Co.", "The easy axis is c. Spins at right angles to it, along a, cost 0.308 meV per magnetic atom more, so K = 1.90 MJ/m³, to within about 0.25 from the k-points and how they are summed.", "In meV per magnetic atom, the energy along a less that along c is made of +0.42 from spin–orbit coupling in second variation with smearing, −0.08 from removing the smearing and −0.03 from the dipolar fields between the atoms (without a sample's shape). Half the change in each element's spin–orbit energy is Co +0.07, Ir +0.29, Pd +0.11. That splits what two elements cause together equally between them, and would add up to the first part if second order were exact.", "Orbital moments are means over a site's atoms, projected on orthogonalised (Löwdin) atomic orbitals, in second variation, and positive where parallel to the atom's spin.", "The dipolar part is summed over the spin density of the run without spin–orbit coupling. It leaves out each atom's field on itself, taking an atom to be all the points that lie nearest to it. With touching spheres as the atoms, it would be −0.027 meV per magnetic atom, in place of −0.029.", "In its projected form, r²SCAN sees the spin density only along the direction that is being tested, so a tilt of the spins away from that direction has no exchange field.", "The finest k-mesh has 21,168 points. The directions' energies are summed on it by tetrahedra, which have no smearing but converge more slowly with the k-mesh. The density, the spin and orbital moments and the elements' shares have a Gaussian smearing of 0.1 eV. The PAW data and the cutoff, of 627 eV, are the defaults of the DFT code."]}, "run_times": {"this_property": ["r²SCAN single point (4 atoms, 784 k-points, spin-polarised): 19 s on 4 vCPUs (Intel Xeon).", "NumPy and SciPy, dipolar sum over the spin density: 2 s on 4 vCPUs (Intel Xeon).", "r²SCAN single point with force-theorem magnetic anisotropy, continued from the converged state, 2 runs (4 atoms, 784 k-points, spin-polarised): 2.1 min (6,272-point k-mesh for the non-self-consistent bands) and 3.8 min (21,168-point k-mesh for the non-self-consistent bands) on 4 vCPUs (Intel Xeon).", "Together these used 25 vCPU-minutes."]}}